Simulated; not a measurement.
{"formula": "Co2(SeO3)Cl2", "space_group": "P2_1/m", "property": "electric field gradients and quadrupole couplings", "method": {"name": "r²SCAN+U+rVV10 (U = 2.3 eV on Co)", "program": "dft", "known_error": "In our tests on 74 crystals, none a known magnet or with a U, 83 quadrupole couplings lay typically 10% from the measured ones, but small ones can be far off, and in four salts with nearly degenerate d orbitals Fe's Mössbauer splittings were mostly 1.6 to 3 times too large."}, "notes": ["The gradients are for atoms at rest. Vzz is the tensor's principal value of largest size. A coupling is the size of eQVzz/h, for the isotope's tabulated quadrupole moment Q (Stone, IAEA, INDC(NDS)-0833, 2021). A site's number counts its element's sites in the structure's order.", "The gradients are those of the magnetic state, whose order, uneven filling of the orbitals or slight distortion can give a site a gradient or an asymmetry that the structure's symmetry forbids. Where it makes a site's atoms differ, the largest is given. An NQR line leaves out the hyperfine field of that order, which would split it.", "The remaining notes are on the crystal's structure and ground state.", "In our tests on oxides, the gap in r²SCAN with a U missed measured ones by 0.5 eV on average, and was about as often too wide as too narrow.", "r²SCAN+U+rVV10 can choose the wrong magnetic order, or give one to a crystal that really has none."], "caution": "The crystal's structure or ground state is in some doubt; see the notes after the results.", "values": {"sites": {"Co1": {"Vzz_1e21_V_per_m2": -10.2, "asymmetry": 0.58, "isotope": "59Co", "quadrupole_coupling_size_MHz": 104, "highest_NQR_line_MHz": 21.4}, "Co2": {"Vzz_1e21_V_per_m2": -9.6, "asymmetry": 0.09, "isotope": "59Co", "quadrupole_coupling_size_MHz": 97.5, "highest_NQR_line_MHz": 20.9}, "Se": {"Vzz_1e21_V_per_m2": -35.1, "asymmetry": 0.06}, "Cl1": {"Vzz_1e21_V_per_m2": 9.9, "asymmetry": 0.02, "Vzz_axis": "towards a neighbouring Co", "isotope": "35Cl", "quadrupole_coupling_size_MHz": 19.6, "highest_NQR_line_MHz": 9.78}, "Cl2": {"Vzz_1e21_V_per_m2": 5.87, "asymmetry": 0.45, "Vzz_axis": "at 62° to its shortest bond (to Co)", "isotope": "35Cl", "quadrupole_coupling_size_MHz": 11.6, "highest_NQR_line_MHz": 6.0}, "O1": {"Vzz_1e21_V_per_m2": 12.9, "asymmetry": 0.33, "isotope": "17O", "quadrupole_coupling_size_MHz": 8.01, "highest_NQR_line_MHz": 2.35}, "O2": {"Vzz_1e21_V_per_m2": 14.5, "asymmetry": 0.49, "isotope": "17O", "quadrupole_coupling_size_MHz": 8.98, "highest_NQR_line_MHz": 2.58}}}, "structure": {"cell": {"a": 4.98, "b": 6.501, "c": 8.134, "beta": 105.59}, "sites": [["Co", "2a", 0, 0, 0], ["Co", "2e", 0.251, 0.25, 0.768], ["Se", "2e", 0.5877, 0.25, 0.2307], ["Cl", "2e", 0.1684, 0.25, 0.4822], ["Cl", "2e", 0.759, 0.25, 0.7849], ["O", "2e", 0.2645, 0.25, 0.0715], ["O", "4f", 0.2599, 0.5476, 0.8436]], "relaxed_in": "r²SCAN+U+rVV10 (U = 2.3 eV on Co)", "starting_structure": "a calculated one from the Open Quantum Materials Database"}, "ground_state": {"method": "r²SCAN+U+rVV10", "program": "dft", "energy_above_hull_meV_per_atom": 31, "magnetic_order": "antiferromagnetic"}, "notes_on_the_results": {"notes": ["By Löwdin's projections, Cl1's p orbital along the axis of Vzz holds 1.78 electrons, and the two across it 1.94 each on average; Cl2's p orbital along the axis of Vzz holds 1.81 electrons, and the two across it 1.89 each on average. These counts move charge from anions to cations, so they compare only between sites with like neighbours, and to about 0.03 electron. In our tests an imbalance of under 0.2 electron followed the gradient poorly.", "The remaining notes are on the crystal's structure and ground state.", "The electrons with a U may settle in several states, and this is the lowest that a search found in this cell."]}, "run_times": {"this_property": ["r²SCAN+U+rVV10 single point with electric field gradients (32 atoms, 84 k-points, spin-polarised): 2.9 min on 16 vCPUs (Intel Xeon).", "r²SCAN+U+rVV10 single point (32 atoms, 84 k-points, spin-polarised): 3.1 min on 16 vCPUs (Intel Xeon).", "Together these used 96 vCPU-minutes."]}}